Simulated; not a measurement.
{"film": "Cu", "face": "Cu(111)", "precursor": "Cu(hfac)2", "co_reactants": ["CH3CH2I", "H2"], "abbreviations": {"Hhfac": "hexafluoroacetylacetone (enol), C5H2O2F6", "hfac": "hexafluoroacetylacetonate, C5HO2F6"}, "about": "A calculated cycle of thermal atomic layer deposition (ALD), in growth on one face of the film itself, so it says nothing of nucleation on another material. Its values are calculated, and use a measurement only where they say so. The precursor and the process may never have been tried, and volatility wasn't calculated. * marks an adsorbed species, (g) a gas and (s) a solid. Formulas show which atoms are joined, and no multiple bonds.", "caveat": "In rev-vdW-DF2's tests of this slab with Cl, CO and an adatom, a finer k-mesh than the energies' moved an energy of adsorption by up to 0.02 eV (1.4%), a wider cell (where the site was the same) by 0.03 eV (2.2%), and more held layers by 0.04 eV (3.0%), where the percentages are of those energies' mean size.", "series": ["Thermal ALD on Cu(111) with CH3CH2I and then H2, in which the metal's precursor changes", "Thermal ALD on Cu(111) from Cu(hfac)2, in which the co-reactant changes", "Thermal ALD from Cu(hfac)2 and CH3CH2I and then H2, in which the film or its face changes"], "conditions": "Cu(hfac)2 at 10 Pa for 2 s, then CH3CH2I at 100 Pa for 10 s, then H2 at 100 Pa for 10 s, each followed by 5 s in vacuum.", "method": {"slab": "The slab was cut from the crystal at rev-vdW-DF2's lattice (a = 3.608 Å), and is 6.2 Å thick, with its lowest 50% of atoms held.", "dft": "Plane-wave PAW DFT in our DFT code. Each adsorbed fragment and each step was calculated alone on a slab about 11 to 14 Å wide. Learned potentials proposed poses and paths, and rev-vdW-DF2 gave the structures and the adsorbates' harmonic vibrations. r²SCAN+rVV10, optB88-vdW and RPBE are single points on those. optB88-vdW is close kin to rev-vdW-DF2, so their agreement shows little. RPBE has no dispersion, and can leave a molecule unbound on those structures, which acts as a false barrier to its landing, so its kinetics means little for bulky precursors.", "network": "The steps were listed by rule: the loss of each ligand, the scissions of small fragments, chosen transfers of H and of ligands, and the ways to volatile products. A step outside that list may be faster. A metal complex or silane that any of our cycles doses is taken only in the pose in which it lands, even where a step makes it on the face. Some have a form that is lower by 0.2 to about 2 eV, so such a step can be far too slow. A larger ligand breaks down only by the one or two routes that a rough search with the learned potential PET-MAD found easiest, and takes H in one order. That choice matters: for one Ru precursor, adding other cycles' carbon fragments cut the growth 7 to 600 times, and the precursor's own deposition thousands of times.", "rates": "Harmonic transition-state theory, on the adsorbates' own modes less a saddle's lowest, with those under 50 cm⁻¹ raised to that, and ideal gases with their full entropy. There's no tunnelling, and equivalent paths count once. Diffusion and a molecule's landing in its adsorbed state are assumed to have no barrier. An atom joins or leaves a solid, with no barrier, as a bare adatom. On a flat face a lone one usually lies well above the solid, so the last ligand may leave more easily at a real step or island. A metal atom can also do so with one of the face's O, as at a kink, and in a further run with one halogen. Either can give etching, which may or may not be real. Where DFT's layers of a compound film's own elements, or of Al or Zn, gather into islands, atoms also pass straight between those and the solids, which can speed etching as well as growth, though a step's values are a lone adatom's. Other atoms first have to leave theirs.", "simulation": "Our own mean-field rate equations, with 15 sites a nm² and nothing fitted to measurements, ran from the clean face for up to 100 cycles. Residues can go on building up for thousands, so even a growth that isn't marked as still changing may later fall, or stop. By-products never return, one with a metal, Si or B but no C or H leaves no faster than its vapour pressure in that functional allows (where it isn't also a reactant, and the calculated solids and 100 Pa of O2 can make it up; RPBE's is often many powers of ten above the others', and can give false etching), and the face keeps its structure. In a cycle, residues stay on top and block the face, and a solid that their chemical potentials favour is only noted. The precursor was also run by itself, on the steps that all its cycles on this face share, and once more with its metal's carbides, nitrides, oxides and phosphides free to grow and one atomic layer of the film within reach. Any carbon of its own can also become graphite, with no barrier, in a third such run, and in no other. In those three its own O, and its N except on a nitride, are crowded as its other fragments are. No other solid has a surface of its own, so the model can miss the growth of an oxide that ends a real window. The cycles ended sooner only where they repeated exactly, or were very slow to integrate. Any others are marked as still changing if their deposit varied by over 5% plus 0.005 atoms a nm² in the last 30, unless they swing. A swing's mean can depend on the time steps. Bare foreign adatoms that are under 1e-20 a site name no solid, unless the face also holds islands of them, or bare carbon chains.", "crowding": "A fragment's binding weakens as in DFT's layers of it, or of one with the same two or more atoms other than H, and steeply beyond the densest, which a small cell can make too sharp for a large ligand. Any other, and NH3, is raised by the layer's spreading pressure times its van der Waals footprint, and if it's volatile by at most its binding. Any attraction in DFT's layers is left out, unless single atoms gather into islands. A gas with a calculated vapour pressure counts as volatile above 1e-4 Pa, a sharp switch that can itself start or stop the growth. Only this cycle's own layers lend their curves, so another cycle on this face may crowd the same fragment differently. A molecule that may lie on top of the layer takes almost no room, so one that evaporates slowly can pile up past a layer. A metal complex's saddle is raised as its reactants are, and any other by the mean of its two sides. There are no hydrogen bonds between unlike species, so NH3 and H2O are hindered too much. In 5678 of our rev-vdW-DF2 calculations of a fragment or a saddle in a layer of another, made after this rule was chosen, the mean rise was 0.52 eV, and 0.80 eV by this rule, whose mean error was 0.50 eV (77% of the rises' mean size). 40% of those layers were of O, CO, Cl or F, and 75% on pure metals. A full layer can jam, since a step's products need their whole size in it, which can give a false lack of growth. Growth can be very sensitive to those sizes: making one residue 7% smaller cut one cycle's a hundredfold, and giving fragments that differ only in H their own sizes, in place of one, moved some onsets by over 200 K, in several functionals alike. The model also assumes that H crowds only H, that bare metal atoms crowd only each other, that a co-reactant's own O, N, halogen, Si, B, Al or Zn species crowd only each other (but for O beside a halide or oxide precursor), and that all the rest crowd each other. In DFT's layers those groups do crowd each other. The assumption stands in for a real layer's defects and for reactions on top of it, so the groups' amounts can add up to more than a real face holds. One further run has a single group. Where a layer was calculated in two cells, and its lone fragment binds more strongly in the wider one than in the narrower, that gain is left out, as is any smaller repulsion."}, "checks_against_measurements": ["This model missed our pass mark against published processes (70% of each outcome right, and temperatures within 50 K, better than guessing their median and 75% in order). So did an earlier version, whose cases guided its changes. It ran at its own doses, on flat faces, and is fitted to no case, but wasn't built blind to any. Growth counted, self-limited or not, at any temperature that the paper tried, unless one foreign solid stayed favoured. The figures are rev-vdW-DF2's. Its new cases are too few for a pass. Of 6 processes that grew the metal, it grew it in 3, but all of those are just old cases with one more dose. In 6 that grew an oxide or a nitride, it grew no metal, but nothing else either. For 7 precursors, its temperatures of decomposition were a mean 219 K from the published ones (42% of the absolute temperature; +162 K with its sign), or 120 K (23%; +40 K) if their carbon can become graphite, against 85 K for guessing their median. Many of the published ones are only upper bounds, and one is disputed. On the old cases, which are no test of the changes, it grew the metal in 19 of the 24 that did (RPBE in 4, and rev-vdW-DF2 in 2 if every adsorbate crowds every other), and wrongly in 3 of the 11 that didn't. It was off by 78 K (16%; +58 K) in 18 lowest reported temperatures of growth, against 47 K for guessing, and by 267 K (50%; +255 K) in 8 of decomposition, or 126 K (24%; +37 K) with graphite, against 86 K. Temperatures outside 50 to 650 °C count as those ends, and without graphite 9 of the 15 precursors didn't decompose below 650 °C. Most of the processes that grew the metal burn the ligands of Ru, Rh or Ir, and none confirms the model's growth from a chloride, or of a silicide or an aluminide.", "The model also missed our pass mark on published processes for Co, Cu, Ni, Pt, W and four nitrides, with no silicide or aluminide among them. They were listed beforehand, but the model was then changed after runs on closely related cycles, and a few weren't calculated. In rev-vdW-DF2 it grew the metal in 13 of 15 that did (7 if every adsorbate crowds every other, and 4 in RPBE), though two of those were only a Cu precursor's own decomposition. The count stayed at 13 until more of nitrogen's steps were added, which made it 14, but that came after these results had been seen, so the gain is no test. It grew the metal in just 2 of 12 more that had been set aside as poorer tests. It grew a conducting nitride in 2 of 10 that did, and only from 450 °C. Of 28 that gave an oxide, another nitride or nothing, it wrongly grew the conductor in 11 (4 with that crowding), and nothing in 14. With O₂ or O₃ as the only co-reactant, all 12 processes of Co, Cu, Ni and W really gave oxides, but it gave the metal in 7. It was off by a mean 122 K (23% of the absolute temperature; +89 K with its sign) in 11 lowest reported temperatures of growth, most of all on the nitrides, against 79 K for guessing their median. In 11 temperatures of decomposition, many only bounds and none on Cu or Ni, it was off by 264 K (51%; +264 K), or 135 K (26%; +84 K) with graphite, against 66 K. Those figures count as 650 °C the 2 that didn't grow below that, and the 7 that didn't decompose (1 with graphite).", "Against the tabulated enthalpies of 26 whole reactions of 12 precursors (halides, carbonyls and RuO₄), for each molecule of precursor, the mean absolute error was 1.57 eV (47% of the mean size) in rev-vdW-DF2, 1.59 (47%) in r²SCAN+rVV10, 1.94 (57%) in optB88-vdW and 1.76 (52%) in RPBE. Every one was too far uphill in every method, so the methods' spread doesn't show this error. VASP repeated three of them in all but RPBE, and was a further 0.05 to 0.36 eV uphill (2% to 13% of the error). In rev-vdW-DF2, 93 differences between them of over 0.3 eV (5.1 on average) were 15% off, and 95% had the right sign. So rev-vdW-DF2 missed our pass mark (0.5 eV and 15%). For 3 that burn two precursors' ligands, the mean absolute error was 5.53 eV (8.9% of the mean size) in rev-vdW-DF2, 4.46 (7.1%) in r²SCAN+rVV10, 5.67 (9.1%) in optB88-vdW and 4.88 (7.8%) in RPBE. So rev-vdW-DF2 missed our pass mark (the same).", "Against 15 barriers of small molecules on Ru, Rh, Ir and NiAl, derived from measurements (three are those of functionals that match molecular beams, one of them RPBE), the mean absolute error was 0.41 eV (46% of the mean size) in rev-vdW-DF2, 0.50 (55%) in r²SCAN+rVV10, 0.35 (39%) in optB88-vdW and 0.16 (18%) in RPBE. On average rev-vdW-DF2 put the 7 from the gas 0.56 eV (77%) too low, the 5 splittings on the surface 0.29 eV (31%) too low and the 3 recombinations 0.28 eV (22%) too high. In rev-vdW-DF2, 29 differences between them of over 0.2 eV (0.87 on average) were 58% off, and 86% had the right sign. So rev-vdW-DF2 missed our pass mark (0.2 eV and 25%, with differences under 50% off and 85% right in sign). RPBE met it. Trends between faces are barely tested. No measured case had a halogen, a precursor or a large ligand, or was on Mo or a silicide.", "Against 9 binding energies of H, O and small molecules on Ru, Rh and Ir, derived from measurements, the mean absolute error was 0.33 eV (29% of the mean size) in rev-vdW-DF2, 0.49 (43%) in r²SCAN+rVV10, 0.33 (29%) in optB88-vdW and 0.29 (25%) in RPBE. In rev-vdW-DF2, all of them were too strong. RPBE's error is mostly that of NH₃ and two alkanes, which it binds too weakly or not at all. In rev-vdW-DF2, 7 differences between them of over 0.2 eV (0.61 on average) were 25% off, and 100% had the right sign. So rev-vdW-DF2 missed our pass mark (0.2 eV and 25%, with differences under 50% off and 85% right in sign). Trends between faces are barely tested. No measured case had a halogen, a precursor or a large ligand, or was on Mo or a compound."], "this_network": {"fragments": 82, "steps": {"with a saddle": 108, "with no saddle on their lowest proposed path": 1, "with an estimated top": 4, "dropped, since a fragment of theirs falls apart by itself": 2}, "layers": 13}, "how_steps_are_given": "Each functional's list is the reaction energy and the barrier (electronic, in eV), and log10 of the rate constant per second at 200, 300 and 400 °C. All are for the bare face, and count from reactants that lie apart, so crowding changes them. A rate is the constant times each reactant's coverage, and a landing's is for one site at its dose's pressure. The bonds and the prefactor are rev-vdW-DF2's, and the prefactor goes with the electronic barrier at 300 °C. The lists of fastest steps rank only scissions, chosen transfers and desorption, and not additions or most other reverse steps, which may be faster.", "cycle": {"simulation": "rev-vdW-DF2's at 100 °C", "outcome": "self-limited growth", "its last cycle's balance for each Cu atom, to two figures, without traces but with side reactions, which an endless supply of gas can make huge": "Cu(hfac)2(g) + H2(g) → Cu(s) + 2 Hhfac(g)", "route": "One closed route along that cycle's net flows, for one unit of Cu. Others run beside it, so its net reaction needn't be the balance. On balance this route takes up no CH3CH2I.", "net": {"reaction": "Cu(hfac)2(g) + H2(g) → Cu(s) + 2 Hhfac(g)", "electronic energy, and free energy at 200, 300 and 400 °C with each gas at 1 bar, in eV": {"rev-vdW-DF2": [-1.05, -1.18, -1.24, -1.29], "r²SCAN+rVV10": [-0.79, -0.92, -0.98, -1.03], "optB88-vdW": [-0.86, -0.99, -1.04, -1.09], "RPBE": [-0.99, -1.12, -1.18, -1.23]}, "agreement": "The functionals agree on the sign at 300 °C, where they differ by up to 0.26 eV, or 23% of its mean size.", "by_other_methods": {"about": "Enthalpy at 298 K, partly from measurement. The gases and the solid's free atoms are in each method, in Gaussians, with rev-vdW-DF2's vibrations. The atoms condense by their elements' measured enthalpies of sublimation (CRC Handbook, 2000), and a compound forms from its elements in rev-vdW-DF2. It has no spin–orbit coupling, whose lowering of a heavy atom would put deposition further downhill. No rate or simulation uses it. Against the tabulated enthalpies of 12 reductions of gaseous halides and oxides by H₂, the mean absolute error was 0.46 eV (20% of the mean size) in ωB97M-V, 0.55 (23%) in ωB97M(2) and 0.35 (15%) in CCSD(T). So ωB97M-V missed our pass mark (0.5 eV and 15%). On the 26 reactions by which the slabs' methods were checked, the mean absolute error was 0.72 eV (21% of the mean size) in ωB97M-V, 0.85 (25%) in ωB97M(2) and 0.32 (9.4%) in CCSD(T). On the 3 that burn ligands, the mean absolute error was 1.68 eV (2.7% of the mean size) in ωB97M-V, 1.68 (2.7%) in ωB97M(2) and 0.32 (2.1%) in CCSD(T) (on the 1 that gave a value). No scored case had Rh or Ir.", "enthalpy_at_25_°C_eV": {"ωB97M-V": -0.68, "ωB97M(2)": -0.76}}}, "doses": [{"dose": "Cu(hfac)2", "sum": "Cu(hfac)2(g) → Cu(s) + 2 hfac*", "steps": [{"step": "Cu(hfac)2(g) → Cu(hfac)2*", "rev-vdW-DF2": [-1.65, 0.0, 3.6, 3.5, 3.5], "r²SCAN+rVV10": [-2.08, 0.0, 3.6, 3.5, 3.5], "optB88-vdW": [-2.04, 0.0, 3.6, 3.5, 3.5], "RPBE": [0.42, 0.42, -5.9, -4.9, -4.2]}, {"step": "Cu(hfac)2* → Cu(hfac)* + hfac*", "rev-vdW-DF2": [0.04, 0.1, 11.5, 11.7, 11.9], "r²SCAN+rVV10": [-0.01, 0.11, 11.4, 11.6, 11.8], "optB88-vdW": [0.16, 0.16, 11.6, 11.8, 11.9], "RPBE": [-0.17, 0.04, 12.1, 12.2, 12.3], "bonds_at_the_saddle": "Cu–O 2.46 Å", "log10_prefactor": 12.6}, {"step": "Cu(hfac)* → Cu* + hfac*", "rev-vdW-DF2": [0.62, 0.69, 5.7, 7.0, 7.9], "r²SCAN+rVV10": [0.56, 0.67, 5.9, 7.1, 8.0], "optB88-vdW": [0.59, 0.63, 6.4, 7.5, 8.3], "RPBE": [1.07, 1.07, 1.6, 3.6, 5.0], "bonds_at_the_saddle": "Cu–O 3.89 Å", "log10_prefactor": 13.0}, {"step": "Cu* → Cu(s)", "reaction_energy_eV": {"rev-vdW-DF2": -0.81, "r²SCAN+rVV10": -0.97, "optB88-vdW": -0.76, "RPBE": -0.7}}]}, {"dose": "H2", "sum": "2 hfac* + H2(g) → 2 Hhfac(g)", "steps": [{"step": "H2(g) → H2*", "rev-vdW-DF2": [-0.04, 0.0, 5.8, 5.7, 5.7], "r²SCAN+rVV10": [-0.05, 0.0, 5.8, 5.7, 5.7], "optB88-vdW": [-0.05, 0.0, 5.8, 5.7, 5.7], "RPBE": [0.02, 0.02, 5.8, 5.7, 5.7]}, {"step": "H2* → 2 H*", "rev-vdW-DF2": [-0.37, 0.55, 4.8, 5.6, 6.2], "r²SCAN+rVV10": [-0.67, 0.33, 7.1, 7.5, 7.7], "optB88-vdW": [-0.27, 0.67, 3.5, 4.6, 5.3], "RPBE": [-0.19, 0.75, 2.7, 3.9, 4.7], "bonds_at_the_saddle": "H–H 1.00 Å", "log10_prefactor": 10.4}, {"step": "hfac* + H* → Hhfac*", "times": "2", "rev-vdW-DF2": [0.1, 0.88, 4.4, 6.0, 7.1], "r²SCAN+rVV10": [0.54, 1.17, 1.4, 3.5, 5.0], "optB88-vdW": [0.1, 0.91, 4.1, 5.8, 6.9], "RPBE": [-0.38, 0.68, 6.5, 7.8, 8.6], "bonds_at_the_saddle": "O–H 1.37 Å", "log10_prefactor": 13.7}, {"step": "Hhfac* → Hhfac(g)", "times": "2", "rev-vdW-DF2": [0.47, 0.47, 12.9, 13.1, 13.1], "r²SCAN+rVV10": [0.67, 0.67, 10.7, 11.8, 12.5], "optB88-vdW": [0.66, 0.66, 10.8, 11.9, 12.6], "RPBE": [-0.35, 0.0, 13.0, 13.1, 13.1], "log10_prefactor": 17.2}]}]}, "competing_reactions": {"fastest_steps_of_each_reactant_and_ligand": {"Cu(hfac)2*": [{"step": "Cu(hfac)2* → Cu(hfac)* + hfac*", "values": "as above"}, {"step": "Cu(hfac)2* + H* → Cu(hfac)* + Hhfac*", "rev-vdW-DF2": [0.15, 5.1, 6.6, 7.7], "r²SCAN+rVV10": [0.53, 1.07, 2.7, 4.6, 6.0], "optB88-vdW": [0.25, 0.87, 4.8, 6.3, 7.4], "RPBE": [-0.54, 0.67, 6.9, 8.1, 8.9], "bonds_at_the_saddle": "Cu–O 2.40 Å, O–H 1.35 Å", "log10_prefactor": 14.0}, {"step": "Cu(hfac)2* → Cu(CF3C(O)CC(CF3)O)(hfac)* + H*", "rev-vdW-DF2": [0.36, 1.22, 1.7, 3.6, 5.0], "r²SCAN+rVV10": [0.08, 1.09, 3.0, 4.7, 5.9], "optB88-vdW": [1.32, 0.6, 2.7, 4.2], "RPBE": [0.94, 1.64, -2.8, -0.1, 1.8], "bonds_at_the_saddle": "C–H 1.66 Å", "log10_prefactor": 14.3}, {"step": "Cu(hfac)2* → Cu(hfac)2(g)", "rev-vdW-DF2": [1.65, 1.65, 0.3, 3.3, 5.3], "r²SCAN+rVV10": [2.08, 2.08, -4.2, -0.5, 2.1], "optB88-vdW": [2.04, 2.04, -3.8, -0.1, 2.4], "RPBE": [-0.42, 0.0, 13.0, 13.1, 13.1], "log10_prefactor": 17.8}], "CH3CH2I*": [{"step": "CH3CH2I* → C2H5* + I*", "rev-vdW-DF2": [-0.65, 10.0, 10.6, 11.1], "r²SCAN+rVV10": [-0.97, 0.17, 13.0, 13.1, 13.1], "optB88-vdW": [-0.62, 0.43, 10.3, 10.9, 11.3], "RPBE": [-0.43, 0.51, 9.5, 10.2, 10.8], "bonds_at_the_saddle": "C–I 3.60 Å", "log10_prefactor": 14.7}, {"step": "CH3CH2I* → CH3CH2I(g)", "rev-vdW-DF2": [0.67, 0.67, 9.4, 10.5, 11.2], "r²SCAN+rVV10": [0.88, 0.88, 7.2, 8.7, 9.7], "optB88-vdW": [0.72, 0.72, 8.9, 10.1, 10.9], "RPBE": [-0.15, 0.0, 13.0, 13.1, 13.1], "log10_prefactor": 16.4}, {"step": "CH3CH2I* → CH3CHI* + H*", "rev-vdW-DF2": [0.69, 1.5, -1.7, 0.8, 2.5], "r²SCAN+rVV10": [0.49, 1.41, -0.8, 1.5, 3.2], "optB88-vdW": [0.74, 1.59, -2.7, 0.0, 1.8], "RPBE": [0.98, 1.81, -5.0, -2.0, 0.2], "bonds_at_the_saddle": "C–H 1.63 Å", "log10_prefactor": 14.0}], "H2*": [{"step": "H2* → H2(g)", "rev-vdW-DF2": [0.04, 0.04, 11.2, 11.1, 11.0], "r²SCAN+rVV10": [0.05, 0.05, 11.1, 11.1, 11.0], "optB88-vdW": [0.05, 0.05, 11.1, 11.0, 11.0], "RPBE": [-0.02, 0.0, 11.9, 11.6, 11.5], "log10_prefactor": 11.4}, {"step": "H2* → 2 H*", "values": "as above"}], "hfac*": [{"step": "hfac* → CF2C(O)CHC(CF3)O* + F*", "rev-vdW-DF2": [0.14, 0.92, 3.3, 4.9, 6.0], "r²SCAN+rVV10": [-0.16, 0.85, 4.0, 5.5, 6.5], "optB88-vdW": [0.12, 0.87, 3.8, 5.3, 6.4], "RPBE": [0.69, 1.33, -1.2, 1.2, 2.9], "bonds_at_the_saddle": "C–F 1.93 Å", "log10_prefactor": 13.0}, {"step": "hfac* → CF3C(O)CC(CF3)O* + H*", "rev-vdW-DF2": [0.37, 1.15, 1.7, 3.6, 4.9], "r²SCAN+rVV10": [0.22, 1.15, 1.8, 3.6, 4.9], "optB88-vdW": [1.26, 0.6, 2.6, 4.1], "RPBE": [0.62, 1.3, 0.2, 2.3, 3.8], "bonds_at_the_saddle": "C–H 1.70 Å", "log10_prefactor": 13.7}]}, "the_precursor_alone": {"about": "One dose and purge of the precursor on the clean face at 400 °C, in rev-vdW-DF2's simulation.", "gases_given_off_less_taken_up_per_nm2": {"Cu(hfac)2(g)": -2.0, "HF(g)": 1.2, "Hhfac(g)": 1.1, "C2H2(g)": 0.13, "H2(g)": 0.056, "C2H4(g)": 0.018}, "left_on_each_nm2": {"CF3C(O)CC(CF3)O*": 2.5, "F*": 0.67, "CCO*": 0.62}, "one_of_its_routes": "Cu(hfac)2(g) → Cu(s) + Hhfac(g) + CF3C(O)CC(CF3)O*", "steps": [{"step": "Cu(hfac)2(g) → Cu(hfac)2*", "values": "as above"}, {"step": "Cu(hfac)2* → Cu(hfac)* + hfac*", "values": "as above"}, {"step": "Cu(hfac)* → Cu* + hfac*", "values": "as above"}, {"step": "hfac* → CF3C(O)CC(CF3)O* + H*", "values": "as above"}, {"step": "hfac* + H* → Hhfac*", "values": "as above"}, {"step": "Hhfac* → Hhfac(g)", "values": "as above"}, {"step": "Cu* → Cu(s)", "values": "as above"}]}, "by_thermodynamics": {"about": "Each reactant's most favourable overall reaction by itself or with the film, whatever its rate, among the calculated solids and this network's gases, by rev-vdW-DF2's free energy at 300 °C.", "Cu(hfac)2": {"reaction": "4 Cu(s) + Cu(hfac)2(g) → 5 CuF2(s) + 8 C(s) + 2 CO2(g) + 2 HF(g)", "electronic energy, and free energy at 200, 300 and 400 °C with each gas at 1 bar, in eV": {"rev-vdW-DF2": [-5.39, -7.35, -7.71, -8.06], "r²SCAN+rVV10": [-7.94, -9.89, -10.25, -10.61], "optB88-vdW": [-6.79, -8.75, -9.11, -9.46], "RPBE": [-3.96, -5.91, -6.27, -6.63]}, "agreement": "The functionals agree on the sign at 300 °C, where they differ by up to 3.98 eV, or 48% of its mean size."}, "CH3CH2I": {"reaction": "Cu(s) + CH3CH2I(g) → CuI(s) + 3/4 C(s) + 5/4 CH4(g)", "electronic energy, and free energy at 200, 300 and 400 °C with each gas at 1 bar, in eV": {"rev-vdW-DF2": [-1.14, -1.24, -1.25, -1.26], "r²SCAN+rVV10": [-1.24, -1.33, -1.35, -1.36], "optB88-vdW": [-1.25, -1.35, -1.36, -1.37], "RPBE": [-0.77, -0.87, -0.88, -0.89]}, "agreement": "The functionals agree on the sign at 300 °C, where they differ by up to 0.48 eV, or 40% of its mean size."}, "H2": "none"}, "decomposition_in_the_gas": {"method": "Single points in Gaussian bases in our DFT code, on PBE0-D3(BJ) structures, for the single steps that a search with the learned potential OrbMol-v2 found likeliest. Saddles have transition-state theory's rates, and bonds that break without one a ceiling, from rejoining at every collision. The rates are for 10 Pa of the vapour in 100 Pa of N2, and are forward ones alone, so less is lost where the products rejoin. Surfaces, chains and routes of several steps aren't counted, and can be far faster. Against 5 measured rates of silanes' and aluminium alkyls' eliminations at high pressure, the rates were off by a mean factor of 18.1 in ωB97M-V, 19.8 in PBE0-D3(BJ) and 86.0 in r²SCAN-D4. As free-energy barriers, in ωB97M-V, 8 differences between them of over 0.2 eV (0.68 on average) were 29% off, and 100% had the right sign. So ωB97M-V missed our pass mark (tenfold, with differences under 50% off and 85% right in sign). No transition metal's rate was checked, nor the slowing at low pressure. These rates aren't in the simulation.", "Cu(hfac)2": {"fastest_at_400_°C": "Cu(hfac)2 → Cu(hfac) + hfac", "log10 of a ceiling on the calculated channels' forward rate per second at 200, 300 and 400 °C": {"ωB97M-V": [-12.0, -6.1, -2.0], "PBE0-D3(BJ)": [-12.3, -6.5, -2.4], "r²SCAN-D4": [-9.9, -5.6, -2.3], "ωB97M(2)": [-8.6, -3.4, 0.3]}}, "CH3CH2I": {"fastest_at_400_°C": "CH3CH2I → C2H5 + I", "log10 of a ceiling on the calculated channels' forward rate per second at 200, 300 and 400 °C": {"ωB97M-V": [-9.1, -5.1, -2.4], "PBE0-D3(BJ)": [-9.4, -5.3, -2.5], "r²SCAN-D4": [-8.0, -4.2, -1.5], "ωB97M(2)": [-10.2, -6.0, -3.1], "CCSD(T)": [-10.0, -5.8, -3.0]}}, "H2": {"fastest_at_400_°C": "H2 → 2 H", "log10 of a ceiling on the calculated channels' forward rate per second at 200, 300 and 400 °C": {"ωB97M-V": [-39.8, -31.6, -25.8], "PBE0-D3(BJ)": [-38.0, -30.1, -24.5], "r²SCAN-D4": [-39.4, -31.3, -25.6], "ωB97M(2)": [-39.8, -31.6, -25.8], "CCSD(T)": [-40.2, -31.9, -26.1]}}}}, "simulated_growth": {"about": "Simulated every 25 °C. Growth is the metal's atoms a nm² in the last cycle, and counts from 0.15. It's unlimited, as in chemical vapour deposition, if it's over 30 or if a dose of the precursor by itself still deposits over a quarter as much after 200 to 1,900 s of it, on the shared steps, which lack any traps or routes that this cycle's add. That deposit may then still be changing, by tenfold or more. What one reactant deposits otherwise is named at about that share, and etching is a net loss of the metal. Such rates assume an endless supply of gas. Self-limited growth needn't be saturated, since the cycle may clear the residues that stop a reactant by itself. A window is where growth is self-limited, the metal's share of the deposit is within 9 at.% of the film's, the precursor doesn't go on depositing with its residues, and no foreign solid is named. One is named only if it's favoured at the end of every dose (in unlimited growth, of the precursor's), among the elements and the incomplete set of compounds, nearly all binary, that were calculated. The face also has to hold over one atom a nm² of each of its foreign elements, even if only in whole ligands, so a solid may be favoured within a window too. Of several, the one that gains most for each of its atoms is named, though another may be more stable. Wherever growth passed those tests as self-limited, up to five cycles were also run with the precursor's dose 100 times as long, and likewise with that of any co-reactant with Al or Zn. The precursor's part of a deposit is its metal, and that co-reactant's is all the rest. Unless that part was then under 4.5 atoms a nm², or under 7.5 times the usual growth, whole runs followed with the dose 10 and 100 times as long, and one that swings gives its mean. A rise from one length to the next is steep if each usual dose's length adds over 0.15 atoms a nm², and over a quarter of the usual growth. Growth doesn't count as self-limited where that part passes 45 atoms a nm² (80 for the precursor on a metal, with a co-reactant of Si or B, or with one of Al or Zn where the precursor alone deposits under 0.15) with or after a steep rise, even if it then levels off. Where the hundredfold dose gave under 45, but over 13.5 and over 22.5 times the usual growth, a dose 1,000 times as long was run too, which counts only if its own rise is steep. All those runs start from the clean face, which a longer dose can poison sooner, so a rise can be missed. The amounts are given up to 400 °C, and not for the further runs. All four functionals put every checked deposition from a halide, a carbonyl or RuO4 too far uphill, by about half of its enthalpy's mean size, so a lack of growth, or etching, may be false even where they agree.", "doubt": "As the precursor lands, a ligand already lets go of much of its hold on the metal, so its binding includes that, and its first barriers aren't those of the whole molecule. Whether a search finds such a form is partly chance, and can make similar precursors' binding differ by over 2 eV. The precursor's carbon has no sink in the model's main runs, so any that stays shuts the face, and limits the growth by assumption. A lack of deposition by the precursor alone, or a window's upper end, is therefore no sign that it's stable. In the other limit, if its carbon can also become graphite with no barrier, which may be too easy, the precursor alone still stops up to 650 °C in rev-vdW-DF2. Other residues, or fragments that don't reach bare C, can still shut the face, so that is no sign of stability either. CuF leaves as fast as its vapour pressure in the model allows at 625 to 650 °C in r²SCAN+rVV10. That rate is an upper bound, and the pressure can be several powers of ten off, so any etching, onset or end of growth there is unsure. Up to 400 °C the film is etched as CuI in only some functionals (375 to 400 °C in RPBE), so that may be their error. At 375 °C that gas's vapour pressure is about 1e-5 Pa in rev-vdW-DF2, 1e-8 Pa in r²SCAN+rVV10, 1e-5 Pa in optB88-vdW and 1e2 Pa in RPBE. Whether rev-vdW-DF2 has a window rests on which adsorbates are assumed to crowd each other.", "rev-vdW-DF2": {"outcomes": {"50 to 100 °C": "self-limited growth", "125 to 350 °C": "self-limited growth, with solid C favoured", "375 to 425 °C": "self-limited growth", "450 °C": "no growth of Cu", "475 to 650 °C": "etching"}, "°C": [100, 150, 200, 250, 300, 350, 400], "Cu in a cycle": [1.2, 0.52, 0.16, 0.38, 1.1, 1.6, 1.3], "Cu from the precursor alone, with no sink for its carbon": [0, 0, 0, 0, 0, 0, 0], "Cu from the precursor alone, if its residues can form solids, and its carbon graphite, with no barrier": [0, 0, 0, 0, 0, 0, 0], "still_changing_in_the_last_cycle": "125 to 200 °C", "C left in broken ligands by its first dose": [3.1, 10, 14, 14, 14, 14, 14]}, "r²SCAN+rVV10": {"outcomes": {"50 to 75 °C": "no growth of Cu", "100 to 250 °C": "self-limited growth", "275 to 325 °C": "self-limited growth, with solid C favoured", "350 to 525 °C": "self-limited growth", "550 to 650 °C": "etching"}, "°C": [100, 150, 200, 250, 300, 350, 400], "Cu in a cycle": [0.19, 0.47, 1.1, 1.1, 0.89, 0.93, 0.94], "Cu from the precursor alone, with no sink for its carbon": [0, 0, 0, 0, 0, 0, 0], "Cu from the precursor alone, if its residues can form solids, and its carbon graphite, with no barrier": [0, 0, 0, 0, 0, 0, 0], "C left in broken ligands by its first dose": [3.9, 11, 14, 14, 12, 11, 10], "at_75_°C_where_the_cycles_give_no_growth": {"left_on_each_nm2": {"I*": 7.7, "hfac*": 2.4, "H*": 1.6, "F*": 0.95}, "most_limiting_step": "hfac* + H* → Hhfac*, in the dose and purge of H2. Its barrier on the bare face is 1.17 eV. Made ten times faster both ways, it raises the growth a few cycles later from 0.057 to 0.25, the most of 7 tried that pile up no residue. Over the last 20 of 200 more cycles the mean growth is 0.25 with that haste, and 0.058 without."}}, "optB88-vdW": {"outcomes": {"50 to 100 °C": "no growth of Cu", "125 to 150 °C": "self-limited growth, with solid C favoured", "175 to 250 °C": "no growth of Cu, with solid C favoured", "275 to 375 °C": "self-limited growth, with solid C favoured", "400 to 425 °C": "self-limited growth", "450 to 650 °C": "etching"}, "°C": [100, 150, 200, 250, 300, 350, 400], "Cu in a cycle": [0.067, 0.41, 0.021, 0.11, 0.49, 1.4, 1.4], "Cu from the precursor alone, with no sink for its carbon": [0, 0, 0, 0, 0, 0, 0], "Cu from the precursor alone, if its residues can form solids, and its carbon graphite, with no barrier": [0, 0, 0, 0, 0, 0, 0], "still_changing_in_the_last_cycle": "150 °C", "earlier_cycles_that_did_grow_where_the_last_doesn't,_if_ten_or_more": {"175 °C": 35, "200 °C": 21, "225 °C": 19, "250 °C": 21}, "C left in broken ligands by its first dose": [0.4, 4.8, 12, 14, 14, 14, 13], "at_100_°C_where_the_cycles_give_no_growth": {"left_on_each_nm2": {"I*": 5.6, "hfac*": 2.1, "F*": 0.66, "CF3C(O)CC(CF3)O*": 0.29}, "most_limiting_step": "H2* → 2 H*, in the dose and purge of H2. Its barrier on the bare face is 0.67 eV. Made ten times faster both ways, it raises the growth a few cycles later from 0.067 to 0.47, the most of 5 tried that pile up no residue. Over the last 20 of 200 more cycles the mean growth is 0.43 with that haste, and 0.067 without."}}, "RPBE": {"outcomes": {"50 to 325 °C": "no growth of Cu", "350 to 650 °C": "etching"}, "°C": [100, 150, 200, 250, 300, 350, 400], "Cu in a cycle": [0, 0, 0, 0, -0.04, -0.31, -1.3], "Cu from the precursor alone, with no sink for its carbon": [0, 0, 0, 0, 0, 0, 0], "Cu from the precursor alone, if its residues can form solids, and its carbon graphite, with no barrier": [0, 0, 0, 0, 0, 0, 0], "C left in broken ligands by its first dose": [0, 0, 0, 0, 0, 0, 0], "at_325_°C_where_the_cycles_give_no_growth": {"left_on_each_nm2": {"I*": 3.2}}}, "rev-vdW-DF2, if every adsorbate crowds every other": {"50 to 325 °C": "no growth of Cu", "350 °C": "no growth of Cu, with solid C favoured", "375 to 400 °C": "no growth of Cu", "425 to 475 °C": "self-limited growth", "500 °C": "no growth of Cu", "525 to 650 °C": "etching"}, "rev-vdW-DF2, if a metal atom can join or leave the film with one halogen, as at a kink": {"50 to 100 °C": "self-limited growth", "125 to 350 °C": "self-limited growth, with solid C favoured", "375 to 425 °C": "self-limited growth", "450 °C": "no growth of Cu", "475 to 650 °C": "etching"}}, "one_simulated_cycle": {"about": "Cycle 100 of rev-vdW-DF2's simulation at 100 °C, on each nm². Only the largest amounts are given.", "doses": [{"dose": "Cu(hfac)2", "gases_given_off_less_taken_up": {"Cu(hfac)2(g)": -1.2}, "left_after_its_purge": {"I*": 5.6, "CCO*": 1.4, "hfac*": 1.4, "F*": 0.58, "CF3C(O)CC(CF3)O*": 0.45}}, {"dose": "CH3CH2I", "gases_given_off_less_taken_up": {"Hhfac(g)": 0.23, "CH3CH2I(g)": -0.034, "C2H4(g)": 0.034, "I2(g)": 0.012}, "left_after_its_purge": {"I*": 5.6, "CCO*": 1.4, "hfac*": 0.99, "CF3C(O)CC(CF3)O*": 0.65, "F*": 0.58}}, {"dose": "H2", "gases_given_off_less_taken_up": {"Hhfac(g)": 1.6, "H2(g)": -1.2, "HF(g)": 0.033}, "left_after_its_purge": {"I*": 5.6, "CCO*": 1.4, "F*": 0.58}}], "atoms_still_piling_up_in_each_cycle": {"C": 0.018, "O": 0.0092}}, "simulated_window_up_to_400_°C": {"rev-vdW-DF2": "50 to 100 and 375 to 400 °C", "r²SCAN+rVV10": "100 to 250 and 350 to 400 °C", "optB88-vdW": "400 °C", "RPBE": "none", "agreement": "The functionals disagree on whether there is one.", "rev-vdW-DF2, if every adsorbate crowds every other": "none", "rev-vdW-DF2, if a metal atom can join or leave the film with one halogen, as at a kink": "50 to 100 and 375 to 400 °C", "what the precursor's own deposition leaves of each window if its carbon can also become graphite with no barrier": {"rev-vdW-DF2": "50 to 100 and 375 to 400 °C", "r²SCAN+rVV10": "100 to 250 and 350 to 400 °C", "optB88-vdW": "400 °C"}, "caveat": "Within rev-vdW-DF2's window, a long dose of the precursor by itself favours solid C. It might go on decomposing on that solid, which the model can't show, so a real window may end far lower.", "self-limited growth, without the window's other conditions": {"rev-vdW-DF2": "50 to 400 °C", "r²SCAN+rVV10": "100 to 400 °C", "optB88-vdW": "125 to 150 and 275 to 400 °C", "RPBE": "none"}}}